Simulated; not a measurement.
{"formula": "BaMn2As2", "space_group": "I4/mmm", "property": "relaxed structure and formation energy", "method": {"name": "r²SCAN", "program": "dft", "known_error": "On compounds other than oxides and halides in our tests, it missed measured formation enthalpies by 0.06 eV per atom and volumes by 1.6% on average. Its competing phases and elements may have used any of our builds. Put on one zero, their energies agreed within 0.13 meV per atom in nine of ten, but about one magnetic run in fifty ended in another state."}, "notes": ["The hull is built from a list of measured and predicted phases of these elements, in the same method. Most of those were relaxed by a learned potential and then loosely by DFT, which in a few left the potential's cell as it was.", "In our tests the cohesive energies of 22 transition metals missed by 0.4 eV per atom on average, and a compound carries its elements' errors in proportion.", "The formation energy is relative to bcc Ba, antiferromagnetic δ-Mn (lower in r²SCAN than its usual form) and black As (not its usual form).", "Our list of phases has no other structure of this formula, so none was compared.", "r²SCAN can choose the wrong magnetic order, or give one to a crystal that really has none."], "caution": "Some of these results are doubtful; see the notes after them.", "values": {"formation_energy_eV_per_atom": -0.992, "energy_above_hull_meV_per_atom": 0, "cohesive_energy_eV_per_atom": 3.84, "band_gap_eV": 0.59, "gap_is_direct": false, "least_direct_gap_eV": 0.79, "density_g_per_cm3": 5.64, "volume_Å3_per_atom": 23.37, "magnetic_order": "antiferromagnetic", "kind_of_order_is_decided_in_this_method": true, "net_moment_μB_per_formula_unit": 0.0, "dimensions_of_bonding": 3, "is_polar": false, "nearest_neighbours_Å": {"Mn–As": 2.55, "Ba–As": 3.5}, "neighbours": {"Ba": "8 As at 3.50 Å [BaAs₈ cube]", "Mn": "4 As at 2.55 Å and 4 Mn at 2.94 Å [MnAs₄ tetrahedron]", "As": "4 Mn at 2.55 Å and 4 Ba at 3.50 Å"}, "shortest_distances_of_other_pairs_Å": {"Ba–Mn": 3.96}, "lowest_mixture_of_other_formulas": [{"formula": "Mn3As2", "space_group": "Ibam", "share_of_atoms": 0.5, "formation_energy_eV_per_atom": -0.43, "structure_is_from": "our own calculations"}, {"formula": "Ba2MnAs2", "space_group": "Ibam", "share_of_atoms": 0.5, "formation_energy_eV_per_atom": -1.187, "structure_is_from": "Alexandria"}], "energy_above_that_mixture_meV_per_atom": -183}, "measured": ["The measured magnetic order is antiferromagnetic, in a G-type pattern, at 10 K, by neutron diffraction, on a powder (Singh et al., arXiv:0907.4094, 2009).", "The measured ordered moment of its Mn atoms is 3.88 μB, at 10 K, by neutron diffraction, on a powder (Singh et al., arXiv:0907.4094, 2009).", "The measured Néel temperature is 625 K, by neutron diffraction, on a powder (Singh et al., arXiv:0907.4094, 2009).", "The measured direction of the moments is along c, at 10 K, by neutron diffraction, on a powder (Singh et al., arXiv:0907.4094, 2009).", "The measured speed of spin waves is about 28.87 km/s, along c, from the fitted exchange constants, at 8 K, by inelastic neutron scattering, on a powder (Johnston et al., arXiv:1106.0206, 2011).", "The measured Debye temperature is 246 K, from the low-temperature heat capacity, on a single crystal (Singh et al., arXiv:0901.3370, 2009).", "The measured heat capacity is about 26 J/(K·mol of atoms), at 300 K, by calorimetry (Singh et al., arXiv:0901.3370, 2009).", "A real order can be non-collinear, or repeat over a longer distance than any of the few arrangements that are calculated.", "An ordered moment that is measured by neutrons includes the orbital part, and in an antiferromagnet is lowered by zero-point fluctuations of the spins, while a calculated one is the spin within a sphere.", "Measured: band gap 0.86 eV (single crystal, infrared transmission)."], "structure": {"cell": {"a": 4.162, "c": 13.491}, "sites": [["Ba", "2a", 0, 0, 0], ["Mn", "4d", 0, 0.5, 0.25], ["As", "4e", 0, 0, 0.3593]], "relaxed_in": "r²SCAN", "before_relaxation": {"source": "a calculated one from the Materials Project", "space_group": "I4/mmm", "cell": {"a": 4.264, "c": 13.381}, "sites": [["Ba", "2a", 0, 0, 0], ["Mn", "4d", 0, 0.5, 0.25], ["As", "4e", 0, 0, 0.3619]]}}, "notes_on_the_results": {"notes": ["DFT reaches this structure both by itself and after a learned potential has taken the relaxation's first steps. No distortion of lower symmetry was looked for, except any that an order of spins or orbitals brings, so the crystal may be unstable against one.", "Through its 8 As, Ba shares faces with 4 Ba, edges with 4 Ba and 8 Mn, and corners with 16 Mn. Through its 4 As, Mn shares edges with 4 Ba and 4 Mn, and corners with 8 Ba and 4 Mn (Mn–As–Mn 109°).", "The relaxed crystal is itself among the listed phases, one from the Materials Project, and the Materials Project or the COD lists a sample in its space group.", "The band gap is indirect, from Γ to a point near k = (0, 0, 0.65). The least direct gap lies at a point near k = (0, 0, 0.65). Here k is in the reciprocal axes of the conventional cell.", "Without a U, the gap in r²SCAN of a compound with moments on an open d shell can be several times too narrow."]}, "run_times": {"relaxation_and_ground_state": ["r²SCAN single point, 12 runs (spin-polarised): from 8 s (5 atoms, 100 k-points) to 21 s (5 atoms, 800 k-points) on 4 vCPUs (AMD EPYC), summing to 2.6 min.", "r²SCAN single point (10 atoms, 288 k-points, spin-polarised, light settings): 10 s on 16 vCPUs (AMD EPYC).", "r²SCAN relaxation, 4 runs (5 atoms, spin-polarised): from 11 s (147 k-points, 3 steps) to 31 s (400 k-points, 8 steps) on 4 vCPUs (AMD EPYC), summing to 73 s.", "r²SCAN relaxation (10 atoms, 100 k-points, spin-polarised, 6 steps): 12 s on 16 vCPUs (AMD EPYC).", "r²SCAN single point with band energies, 2 runs (5 atoms, 400 k-points, spin-polarised): 15 s (bands at 10 k-points) and 33 s (bands at 112 k-points) on 4 vCPUs (AMD EPYC).", "Together these used 24 vCPU-minutes."]}}